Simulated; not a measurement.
{"formula": "Nb9WO25", "space_group": "C2", "property": "surface energy and work function", "of": {"face": "(1 0 -1)", "termination": "half a plane of O, with NbO at 0.49 Å beneath it as cut"}, "method": {"name": "r²SCAN+U (U = 3 eV on W) on a slab", "program": "dft", "known_error": "In our r²SCAN tests on four faces of Fe and Ni, work functions were 0.25 to 1.0 eV too low, and Fe's mean surface energy matched measurement; other magnets' are untested. No slab in those tests had a U."}, "notes": ["The slab was started in the crystal's magnetic order, and no other was tried at the face.", "The surface stress is rough: in our test on one face of a metal, it went from 0.8 to 1.9 N/m with the mesh and the thickness.", "The cut leaves half of one plane on each side, and a face that ends in a whole plane can have very different values.", "The cut breaks 13.2 Nb–O (1.85 to 2.30 Å) bonds per nm², for the two new faces together.", "With a U, the d or f electrons at a face may have several states, and no other was sought.", "The values leave out spin–orbit coupling.", "The remaining notes are on the crystal's structure and ground state.", "r²SCAN+U can choose the wrong magnetic order, or give one to a crystal that really has none."], "caution": "Some of these results are doubtful; see the notes after them.", "structure": {"cell": {"a": 22.495, "b": 3.821, "c": 15.907, "beta": 135}, "sites": [["Nb", "2a", 0, 0, 0], ["Nb", "4c", 0.0968, 0.9741, 0.3178], ["Nb", "4c", 0.1243, 0.9631, 0.8076], ["Nb", "4c", 0.1833, 0.4779, 0.559], ["Nb", "4c", 0.2209, 0.9673, 0.1242], ["W", "2b", 0, 0.2204, 0.5], ["O", "2a", 0, 0.4793, 0], ["O", "4c", 0.0157, 0.97, 0.7371], ["O", "4c", 0.0498, 0.9763, 0.1672], ["O", "4c", 0.0573, 0.4738, 0.4832], ["O", "4c", 0.0741, 0.9672, 0.6314], ["O", "4c", 0.1111, 0.4737, 0.3633], ["O", "4c", 0.1173, 0.9721, 0.0675], ["O", "4c", 0.1486, 0.4666, 0.8076], ["O", "4c", 0.159, 0.9744, 0.5104], ["O", "4c", 0.1769, 0.9675, 0.9639], ["O", "4c", 0.213, 0.973, 0.3899], ["O", "4c", 0.2214, 0.4705, 0.7057], ["O", "4c", 0.2479, 0.9675, 0.859]], "relaxed_in": "r²SCAN+U (U = 3 eV on W)", "starting_structure": "a guess, made by putting other elements into another crystal's structure, and relaxing or resizing it with learned potentials", "slab": {"atoms": 70, "thickness_A": 15.9, "surface_cell": {"a": 3.82, "b": 15.91, "gamma": 90.0}}}, "values": {"surface_energy_J_per_m2": 0.98, "work_function_eV": 4.53, "tensile_surface_stress_averaged_over_directions_N_per_m": 1.9, "outer_atoms_move_out_from_slab_middle_A": {"O": -0.21}}, "ground_state": {"method": "r²SCAN+U", "program": "dft", "energy_above_hull_meV_per_atom": 0, "magnetic_order": "ferromagnetic", "kind_of_order_is_decided_in_this_method": false}, "notes_on_the_results": {"notes": ["Relaxing moves O atoms by up to 2.0 Å, so the values are of a face that has rearranged, and may no longer end as it was cut.", "The slab is bare and stoichiometric. A learned potential (PET-OMat) chose its cut and starting positions, from which r²SCAN+U relaxed it. A reconstruction may have been missed, and no other thickness was tried.", "Another cut of this face gives 0.93 J/m².", "The remaining notes are on the crystal's structure and ground state.", "The lowest calculated mixture of competing phases rests on the fitted energy of W, with which that metal's compounds are usually off by 0.1 eV for each of its atoms, and seldom by over 0.3. Alloys and other metal-rich compounds of W are left out in r²SCAN+U, and one of them might lower the mixture.", "The ground state's Fermi level lies about 0.2 eV above a gap of about 2.7 eV, with 1 electron between them for every 35 atoms. A functional without exact exchange, or a high symmetry, can spread out a carrier that the real crystal traps.", "The crystal comes out as a metal with its U, which suits insulators: a U favours moments, and an order of charges or orbitals that would open a gap can be missed."]}, "run_times": {"this_property": ["The learned potential PET-OMat, first guess at the structure, which DFT may not use (35 atoms): 12 s on 4 vCPUs (AMD EPYC).", "The learned potential PET-OMat, screening and relaxations of candidate slabs, 5 runs: from 2.3 min (at most 96 atoms, 1 face) to 10 min (at most 174 atoms, 9 faces) on 16 vCPUs, summing to 29 min.", "r²SCAN+U relaxation in a fixed cell, 6 runs (spin-polarised, cell with vacuum): from 3.5 min (35 atoms, 40 k-points, 8 steps) to 6.6 min (70 atoms, 30 k-points, 9 steps) on 16 vCPUs (AMD EPYC), summing to 31 min.", "r²SCAN+U single point, 9 runs (spin-polarised): from 3.4 min (35 atoms, 75 k-points, cell with vacuum) to 8.7 min (35 atoms, 450 k-points) on 16 vCPUs (AMD EPYC), summing to 53 min.", "Together these used 30 vCPU-hours.", "These runs were for 6 cuts of its faces together."]}}